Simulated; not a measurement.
{"formula": "Bi2Cu2O2TeS", "space_group": "P4mm", "property": "effective masses", "method": {"name": "r²SCAN without spin–orbit coupling or phonons, as the bare bands' conductivity masses, averaged over each edge's carriers at 300 K", "program": "The DFT code and BoltzTraP2 26.3.1"}, "notes": ["A carrier's mass is the harmonic mean over directions.", "The distance to the next band is the least at one k-point, among the states within 0.1 eV of the edge.", "Spin–orbit coupling on its heavy atoms can change the masses markedly.", "The remaining notes are on the crystal's structure and ground state.", "r²SCAN binds monovalent Cu in oxides too weakly against divalent Cu and the metal, by about 0.1 eV for each Cu atom in our test against measurement. So it makes Cu₂O unstable against CuO and Cu, though the real one is stable.", "The ground state's two gaps alone don't show whether spin–orbit coupling has inverted the bands.", "r²SCAN puts Cu's and Ag's filled d levels too high, so such a compound's gap is typically 0.6 to 1.1 eV too narrow, and can close.", "With spin–orbit coupling a gap in r²SCAN is usually too narrow, unless the bands are inverted, so it needn't be nearer the real one than the gap without."], "caution": "Some of these results are doubtful; see the notes after them.", "structure": {"cell": {"a": 3.95, "c": 9.153}, "sites": [["Bi", "1a", 0, 0, 0], ["Bi", "1b", 0.5, 0.5, 0.2714], ["Cu", "2c", 0.5, 0, 0.6741], ["O", "2c", 0.5, 0, 0.1291], ["Te", "1a", 0, 0, 0.4708], ["S", "1b", 0.5, 0.5, 0.8112]], "relaxed_in": "r²SCAN", "starting_structure": "a calculated one from the Open Quantum Materials Database"}, "values": {"electron_mass_mₑ": 0.39, "electron_masses_by_direction_mₑ": {"in the ab plane": 0.26, "along c": 11}, "electron_density_of_states_mass_mₑ": 0.71, "effective_density_of_conduction_states_at_300_K_per_cm3": 1.5e+19, "conduction_bottom_at": "Z", "distance_to_the_next_conduction_band_eV": 0.68, "hole_mass_mₑ": 0.53, "hole_masses_by_direction_mₑ": {"in the ab plane": 0.36, "along c": 18}, "hole_density_of_states_mass_mₑ": 3.4, "effective_density_of_valence_states_at_300_K_per_cm3": 1.6e+20, "valence_top_at": "X", "distance_to_the_next_valence_band_eV": 0.49}, "ground_state": {"method": "r²SCAN", "program": "dft", "energy_above_hull_meV_per_atom": 20, "magnetic_order": "none"}, "notes_on_the_results": {"notes": ["Spin–orbit coupling may invert these bands, which would make these masses false."], "on_the_method": {"known_error": "Spin–orbit coupling takes much of this crystal's gap, so these masses can be far off, which our tests don't cover."}}, "run_times": {"this_property": ["r²SCAN single point with band energies (8 atoms, 192 k-points, bands at 50 k-points): 17 s on 4 vCPUs (AMD EPYC).", "r²SCAN single point with band energies, 5 runs (8 atoms, 192 k-points): from 12 s (bands at 209 k-points) to 20 s (bands at 320 k-points) on 16 vCPUs (AMD EPYC), summing to 72 s.", "BoltzTraP2, band interpolation and Boltzmann transport (8 atoms, 4 bands, 714 irreducible k-points): 25 s on 4 vCPUs (Intel Xeon).", "Together these used 22 vCPU-minutes."]}}